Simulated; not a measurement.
{"material": "CdS/GaAs₀.₆₂₅Sb₀.₃₇₅ on GaAs₀.₆₂₅Sb₀.₃₇₅(110)", "family": "junctions between semiconductors of different families", "design": {"substrate": "GaAs0.625Sb0.375", "face": "110", "first": "CdS", "second": "GaAs0.625Sb0.375"}, "junction": "CdS/GaAs₀.₆₂₅Sb₀.₃₇₅ on GaAs₀.₆₂₅Sb₀.₃₇₅(110)", "substrate": "GaAs0.625Sb0.375", "face": "110", "method": "VASP. Each layer is strained to the substrate's lattice and relaxed in r²SCAN+rVV10. Its band edges are HSE06's, plus the shift that spin–orbit coupling gives the valence edge in r²SCAN. A superlattice of the two, relaxed in r²SCAN, lines them up. An alloy's conduction edge is the centre of its lowest unfolded valley. Its valence edge comes from the centre of its cell's three top levels, split again by the standard three-band formula, with its parents' calculated splitting under this strain and the cell's own strength of spin–orbit coupling.", "check_against_measurements": {"summary": "Against 14 measured junctions between families, the barrier for holes missed by 0.38 eV on average and by up to 0.75. Ten have germanium or its tin alloy as one side, six of them from one laboratory, and all ten steps came out too large in size. Only two join a III–V to a II–VI, and both came out about 0.2 eV too small. The other two, with silicon and copper chloride, came out 0.6 eV too small, and silicon-rich layers were left out of these rules after that was seen. Ten were measured on (001), where the offset depends on the interface's make-up, and all were calculated on (110). Barriers for electrons missed by 0.34 on average, their changes were no better than predicting none, and the gaps weren't scored.", "properties": {"barrier for holes": {"bar": "missed, with values 0.38 eV off on average against a bar of 0.34, though its error in a change is 0.17 where predicting no change has 0.49", "least_change_taken_as_resolved": "0.65 eV"}}, "failed": {"barrier for electrons": "an error in a change of 0.34 eV, against a bar of 0.17 and 0.33 for predicting no change"}}, "limits": "The atoms are at rest and the interfaces abrupt. Each layer is taken as coherent and uniform, whether or not it could be grown so. This method's gaps are mostly too small, by up to about 0.3 eV in cubic III–V compounds, 0.5 in cubic II–VI ones and 0.9 in ZnO, so it can close a narrow gap that is really open. Real interfaces between families mix and dope each other, which is left out. Against the centre of the top levels in cells of 256 atoms, in r²SCAN without spin–orbit coupling, an alloy's valence edge was mostly within 0.04 eV, but up to 0.12 too low in alloys of very unlike anions, whose highest, partly localised level lay up to 0.18 above it. The small cell also mixes the valleys, so the conduction edge can lie 0.3 eV above the cell's lowest level, and is then uncertain by about 0.1.", "definition": "A barrier is the step in energy that a carrier meets in passing from the first layer into the second, as the mean of the superlattice's two interfaces. For electrons it is the second layer's conduction edge less the first's, and for holes the first layer's valence edge less the second's.", "barriers_eV": {"HSE06": {"electrons": 0.386, "holes": -1.581}, "HSE06 with spin–orbit coupling": {"electrons": 0.386, "holes": -1.734}}, "alignment_as_calculated": "of type II, with electrons in the first layer and holes in the second, whose edges lie 0.37 eV apart (within the method's error of touching), though its smaller barrier is near enough to zero for the method's error to change the type", "first_layer": {"material": "CdS", "cell": "four atoms", "unstrained_a_by_Vegards_law_A": 5.863, "mean_strain_in_plane_percent": -0.68, "strain_along_growth_axis_percent": 0.75, "mean_tensile_stress_in_plane_GPa": -0.6, "mean_bond_lengths_A": {"Cd–S": 2.534}, "band_gap_eV": {"HSE06": 2.115, "HSE06 with spin–orbit coupling": 2.104}, "HSE06_valleys_above_conduction_edge_eV": {"Γ": [0.0], "L": [2.0, 2.0, 1.91, 1.91], "X": [2.33, 2.33, 2.29], "Δ": [2.43, 2.43, 2.4]}, "r2SCAN_splitting_of_top_two_valence_bands_eV": 0.021, "structure_before_relaxing": {"cell_A": [[4.117, 0.0, 0.0], [0.0, 5.823, 0.0], [0.0, 0.0, 4.163]], "symbols": ["Cd", "S", "Cd", "S"], "positions_A": [[0.0, 0.0, 1.041], [0.0, 1.456, 3.122], [2.059, 2.912, 3.122], [2.059, 4.367, 1.041]]}, "structure_after_relaxing": {"cell_A": [[4.117, 0.0, 0.0], [0.0, 5.823, 0.0], [0.0, 0.0, 4.177]], "symbols": ["Cd", "S", "Cd", "S"], "positions_A": [[0.0, 0.01, 1.044], [-0.0, 1.446, 3.133], [2.059, 2.921, 3.133], [2.059, 4.358, 1.044]]}}, "second_layer": {"material": "GaAs0.625Sb0.375", "cell": "one special quasirandom structure of 32 atoms", "unstrained_a_by_Vegards_law_A": 5.823, "mean_strain_in_plane_percent": 0.0, "strain_along_growth_axis_percent": 0.06, "mean_tensile_stress_in_plane_GPa": -0.0, "mean_bond_lengths_A": {"Ga–As": 2.473, "Ga–Sb": 2.608}, "band_gap_eV": {"HSE06": 0.92, "HSE06 with spin–orbit coupling": 0.757}, "HSE06_valleys_above_conduction_edge_eV": {"Γ": [0.0], "L": [0.38, 0.38, 0.37, 0.38], "Δ": [0.76, 0.76, 0.71], "X": [0.88, 0.88, 0.83]}, "splitting_of_top_two_valence_bands_from_its_parents_under_this_strain_eV": 0.0, "small_cells_own_highest_level_above_the_valence_edge_eV": 0.053, "structure_before_relaxing": {"cell_A": [[8.235, 0.0, 0.0], [0.0, 11.646, 0.0], [0.0, 0.0, 8.235]], "symbols": ["Ga", "As", "Ga", "As", "Ga", "As", "Ga", "As", "Ga", "As", "Ga", "As", "Ga", "As", "Ga", "Sb", "Ga", "As", "Ga", "As", "Ga", "As", "Ga", "Sb", "Ga", "Sb", "Ga", "Sb", "Ga", "Sb", "Ga", "Sb"], "positions_A": [[0.0, 0.0, 1.029], [0.0, 1.456, 3.088], [2.059, 2.912, 3.088], [2.059, 4.367, 1.029], [0.0, 0.0, 5.147], [0.0, 1.456, 7.206], [2.059, 2.912, 7.206], [2.059, 4.367, 5.147], [0.0, 5.823, 1.029], [0.0, 7.279, 3.088], [2.059, 8.734, 3.088], [2.059, 10.19, 1.029], [0.0, 5.823, 5.147], [0.0, 7.279, 7.206], [2.059, 8.734, 7.206], [2.059, 10.19, 5.147], [4.117, 0.0, 1.029], [4.117, 1.456, 3.088], [6.176, 2.912, 3.088], [6.176, 4.367, 1.029], [4.117, 0.0, 5.147], [4.117, 1.456, 7.206], [6.176, 2.912, 7.206], [6.176, 4.367, 5.147], [4.117, 5.823, 1.029], [4.117, 7.279, 3.088], [6.176, 8.734, 3.088], [6.176, 10.19, 1.029], [4.117, 5.823, 5.147], [4.117, 7.279, 7.206], [6.176, 8.734, 7.206], [6.176, 10.19, 5.147]]}, "structure_after_relaxing": {"cell_A": [[8.235, 0.0, 0.0], [0.0, 11.646, 0.0], [0.0, 0.0, 8.24]], "symbols": ["Ga", "As", "Ga", "As", "Ga", "As", "Ga", "As", "Ga", "As", "Ga", "As", "Ga", "As", "Ga", "Sb", "Ga", "As", "Ga", "As", "Ga", "As", "Ga", "Sb", "Ga", "Sb", "Ga", "Sb", "Ga", "Sb", "Ga", "Sb"], "positions_A": [[0.094, 0.099, 1.03], [0.026, 1.511, 3.056], [2.041, 2.933, 3.083], [2.033, 4.315, 1.03], [0.003, 0.207, 5.15], [0.026, 1.511, 7.244], [2.041, 2.933, 7.217], [2.016, 4.311, 5.15], [0.012, 5.773, 1.03], [0.045, 7.226, 3.059], [1.969, 8.764, 2.982], [2.021, 10.247, 1.03], [0.103, 5.869, 5.15], [0.045, 7.226, 7.241], [1.968, 8.764, 7.318], [2.027, 10.241, 5.15], [4.013, 0.055, 1.03], [4.086, 1.506, 3.058], [6.186, 2.845, 2.988], [6.21, 4.315, 1.03], [4.115, 0.155, 5.15], [4.086, 1.506, 7.243], [6.186, 2.845, 7.312], [6.198, 4.326, 5.15], [4.12, 5.615, 1.03], [4.089, 7.231, 3.056], [6.281, 8.649, 3.089], [6.203, 10.231, 1.03], [3.996, 5.718, 5.15], [4.089, 7.231, 7.244], [6.281, 8.649, 7.211], [6.211, 10.237, 5.15]]}}, "superlattice_before_relaxing": {"cell_A": [[8.235, 0.0, 0.0], [0.0, 11.646, 0.0], [0.0, 0.0, 33.189]], "symbols": ["Cd", "S", "Cd", "S", "Cd", "S", "Cd", "S", "Cd", "S", "Cd", "S", "Cd", "S", "Cd", "S", "Cd", "S", "Cd", "S", "Cd", "S", "Cd", "S", "Cd", "S", "Cd", "S", "Cd", "S", "Cd", "S", "Cd", "S", "Cd", "S", "Cd", "S", "Cd", "S", "Cd", "S", "Cd", "S", "Cd", "S", "Cd", "S", "Cd", "S", "Cd", "S", "Cd", "S", "Cd", "S", "Cd", "S", "Cd", "S", "Cd", "S", "Cd", "S", "Ga", "As", "Ga", "As", "Ga", "As", "Ga", "As", "Ga", "As", "Ga", "As", "Ga", "As", "Ga", "Sb", "Ga", "As", "Ga", "As", "Ga", "As", "Ga", "Sb", "Ga", "Sb", "Ga", "Sb", "Ga", "Sb", "Ga", "Sb", "Ga", "As", "Ga", "As", "Ga", "As", "Ga", "As", "Ga", "As", "Ga", "As", "Ga", "As", "Ga", "Sb", "Ga", "As", "Ga", "As", "Ga", "As", "Ga", "Sb", "Ga", "Sb", "Ga", "Sb", "Ga", "Sb", "Ga", "Sb"], "positions_A": [[0.0, 0.01, 1.044], [0.0, 1.446, 3.133], [2.059, 2.921, 3.133], [2.059, 4.358, 1.044], [0.0, 0.01, 5.221], [0.0, 1.446, 7.31], [2.059, 2.921, 7.31], [2.059, 4.358, 5.221], [0.0, 0.01, 9.398], [0.0, 1.446, 11.487], [2.059, 2.921, 11.487], [2.059, 4.358, 9.398], [0.0, 0.01, 13.575], [0.0, 1.446, 15.664], [2.059, 2.921, 15.664], [2.059, 4.358, 13.575], [0.0, 5.833, 1.044], [0.0, 7.269, 3.133], [2.059, 8.744, 3.133], [2.059, 10.181, 1.044], [0.0, 5.833, 5.221], [0.0, 7.269, 7.31], [2.059, 8.744, 7.31], [2.059, 10.181, 5.221], [0.0, 5.833, 9.398], [0.0, 7.269, 11.487], [2.059, 8.744, 11.487], [2.059, 10.181, 9.398], [0.0, 5.833, 13.575], [0.0, 7.269, 15.664], [2.059, 8.744, 15.664], [2.059, 10.181, 13.575], [4.117, 0.01, 1.044], [4.117, 1.446, 3.133], [6.176, 2.921, 3.133], [6.176, 4.358, 1.044], [4.117, 0.01, 5.221], [4.117, 1.446, 7.31], [6.176, 2.921, 7.31], [6.176, 4.358, 5.221], [4.117, 0.01, 9.398], [4.117, 1.446, 11.487], [6.176, 2.921, 11.487], [6.176, 4.358, 9.398], [4.117, 0.01, 13.575], [4.117, 1.446, 15.664], [6.176, 2.921, 15.664], [6.176, 4.358, 13.575], [4.117, 5.833, 1.044], [4.117, 7.269, 3.133], [6.176, 8.744, 3.133], [6.176, 10.181, 1.044], [4.117, 5.833, 5.221], [4.117, 7.269, 7.31], [6.176, 8.744, 7.31], [6.176, 10.181, 5.221], [4.117, 5.833, 9.398], [4.117, 7.269, 11.487], [6.176, 8.744, 11.487], [6.176, 10.181, 9.398], [4.117, 5.833, 13.575], [4.117, 7.269, 15.664], [6.176, 8.744, 15.664], [6.176, 10.181, 13.575], [0.094, 0.099, 17.738], [0.026, 1.511, 19.764], [2.041, 2.933, 19.791], [2.033, 4.315, 17.738], [0.003, 0.207, 21.858], [0.026, 1.511, 23.952], [2.041, 2.933, 23.925], [2.016, 4.311, 21.858], [0.012, 5.773, 17.738], [0.045, 7.226, 19.767], [1.969, 8.764, 19.691], [2.021, 10.247, 17.738], [0.103, 5.869, 21.858], [0.045, 7.226, 23.949], [1.968, 8.764, 24.026], [2.027, 10.241, 21.858], [4.013, 0.055, 17.738], [4.086, 1.506, 19.766], [6.186, 2.845, 19.696], [6.21, 4.315, 17.738], [4.115, 0.155, 21.858], [4.086, 1.506, 23.951], [6.186, 2.845, 24.02], [6.198, 4.326, 21.858], [4.12, 5.615, 17.738], [4.089, 7.231, 19.764], [6.281, 8.649, 19.797], [6.203, 10.231, 17.738], [3.996, 5.718, 21.858], [4.089, 7.231, 23.952], [6.281, 8.649, 23.919], [6.211, 10.237, 21.858], [0.094, 0.099, 25.978], [0.026, 1.511, 28.005], [2.041, 2.933, 28.032], [2.033, 4.315, 25.978], [0.003, 0.207, 30.099], [0.026, 1.511, 32.193], [2.041, 2.933, 32.166], [2.016, 4.311, 30.099], [0.012, 5.773, 25.978], [0.045, 7.226, 28.008], [1.969, 8.764, 27.931], [2.021, 10.247, 25.979], [0.103, 5.869, 30.099], [0.045, 7.226, 32.19], [1.968, 8.764, 32.267], [2.027, 10.241, 30.099], [4.013, 0.055, 25.978], [4.086, 1.506, 28.006], [6.186, 2.845, 27.937], [6.21, 4.315, 25.978], [4.115, 0.155, 30.099], [4.086, 1.506, 32.191], [6.186, 2.845, 32.261], [6.198, 4.326, 30.099], [4.12, 5.615, 25.978], [4.089, 7.231, 28.005], [6.281, 8.649, 28.037], [6.203, 10.231, 25.978], [3.996, 5.718, 30.099], [4.089, 7.231, 32.193], [6.281, 8.649, 32.16], [6.211, 10.237, 30.099]]}, "superlattice_after_relaxing": {"cell_A": [[8.235, 0.0, 0.0], [0.0, 11.646, 0.0], [0.0, 0.0, 33.189]], "symbols": ["Cd", "S", "Cd", "S", "Cd", "S", "Cd", "S", "Cd", "S", "Cd", "S", "Cd", "S", "Cd", "S", "Cd", "S", "Cd", "S", "Cd", "S", "Cd", "S", "Cd", "S", "Cd", "S", "Cd", "S", "Cd", "S", "Cd", "S", "Cd", "S", "Cd", "S", "Cd", "S", "Cd", "S", "Cd", "S", "Cd", "S", "Cd", "S", "Cd", "S", "Cd", "S", "Cd", "S", "Cd", "S", "Cd", "S", "Cd", "S", "Cd", "S", "Cd", "S", "Ga", "As", "Ga", "As", "Ga", "As", "Ga", "As", "Ga", "As", "Ga", "As", "Ga", "As", "Ga", "Sb", "Ga", "As", "Ga", "As", "Ga", "As", "Ga", "Sb", "Ga", "Sb", "Ga", "Sb", "Ga", "Sb", "Ga", "Sb", "Ga", "As", "Ga", "As", "Ga", "As", "Ga", "As", "Ga", "As", "Ga", "As", "Ga", "As", "Ga", "Sb", "Ga", "As", "Ga", "As", "Ga", "As", "Ga", "Sb", "Ga", "Sb", "Ga", "Sb", "Ga", "Sb", "Ga", "Sb"], "positions_A": [[0.005, -0.015, 0.927], [0.003, 1.22, 3.16], [2.056, 2.685, 3.092], [2.032, 4.154, 0.98], [0.003, -0.211, 5.249], [0.001, 1.233, 7.331], [2.056, 2.715, 7.286], [2.057, 4.136, 5.182], [0.001, -0.191, 9.432], [-0.003, 1.219, 11.539], [2.054, 2.693, 11.474], [2.054, 4.137, 9.391], [0.001, -0.204, 13.654], [0.022, 1.324, 15.721], [2.052, 2.887, 15.764], [2.053, 4.143, 13.552], [0.003, 5.748, 0.918], [-0.001, 7.05, 3.119], [2.054, 8.531, 3.105], [2.038, 10.065, 1.043], [0.002, 5.625, 5.221], [0.001, 7.047, 7.324], [2.055, 8.538, 7.308], [2.06, 9.96, 5.209], [0.001, 5.628, 9.434], [-0.001, 7.06, 11.535], [2.055, 8.546, 11.492], [2.057, 9.974, 9.401], [0.004, 5.62, 13.637], [0.029, 7.074, 15.766], [2.063, 8.675, 15.781], [2.062, 9.973, 13.588], [4.115, -0.053, 0.879], [4.117, 1.216, 3.113], [6.181, 2.678, 3.145], [6.214, 4.144, 1.042], [4.114, -0.198, 5.223], [4.114, 1.232, 7.322], [6.176, 2.709, 7.306], [6.176, 4.144, 5.215], [4.115, -0.188, 9.433], [4.117, 1.222, 11.547], [6.178, 2.699, 11.482], [6.179, 4.142, 9.401], [4.113, -0.184, 13.679], [4.092, 1.317, 15.777], [6.18, 2.835, 15.744], [6.18, 4.149, 13.559], [4.125, 5.625, 1.13], [4.119, 7.067, 3.224], [6.181, 8.538, 3.101], [6.203, 10.056, 1.03], [4.113, 5.615, 5.291], [4.115, 7.062, 7.358], [6.179, 8.531, 7.286], [6.174, 9.968, 5.2], [4.114, 5.612, 9.435], [4.117, 7.071, 11.505], [6.179, 8.545, 11.444], [6.176, 9.982, 9.367], [4.111, 5.602, 13.566], [4.081, 7.057, 15.669], [6.166, 8.561, 15.64], [6.17, 9.98, 13.527], [0.072, 0.192, 17.782], [0.022, 1.723, 19.725], [2.049, 3.147, 19.813], [2.047, 4.514, 17.785], [0.0, 0.419, 21.828], [0.024, 1.714, 23.928], [2.044, 3.132, 23.939], [2.015, 4.508, 21.878], [0.003, 5.889, 17.805], [0.046, 7.431, 19.763], [1.961, 8.978, 19.705], [2.031, 10.404, 17.736], [0.104, 6.068, 21.846], [0.046, 7.432, 23.931], [1.971, 8.966, 24.032], [2.021, 10.449, 21.87], [4.025, 0.159, 17.842], [4.088, 1.718, 19.769], [6.178, 3.067, 19.69], [6.19, 4.513, 17.725], [4.114, 0.355, 21.847], [4.088, 1.706, 23.933], [6.185, 3.047, 24.022], [6.2, 4.526, 21.861], [4.117, 5.83, 17.668], [4.087, 7.455, 19.697], [6.287, 8.851, 19.814], [6.185, 10.351, 17.71], [3.995, 5.913, 21.791], [4.09, 7.431, 23.901], [6.283, 8.853, 23.935], [6.213, 10.443, 21.871], [0.088, 0.297, 25.947], [0.03, 1.723, 27.959], [2.044, 3.149, 28.032], [2.035, 4.527, 25.978], [0.003, 0.412, 30.031], [0.015, 1.657, 32.125], [2.051, 3.026, 32.104], [2.016, 4.525, 30.115], [0.01, 5.977, 25.95], [0.049, 7.43, 27.972], [1.973, 8.967, 27.945], [2.02, 10.449, 25.984], [0.098, 6.092, 30.057], [0.032, 7.436, 32.121], [1.992, 8.875, 32.225], [2.032, 10.452, 30.113], [4.014, 0.255, 25.948], [4.086, 1.719, 27.954], [6.188, 3.054, 27.941], [6.209, 4.521, 25.977], [4.118, 0.362, 30.015], [4.106, 1.659, 32.094], [6.186, 2.971, 32.203], [6.202, 4.545, 30.107], [4.121, 5.829, 25.947], [4.088, 7.426, 27.996], [6.282, 8.841, 28.088], [6.199, 10.422, 26.012], [4.001, 5.934, 30.111], [4.114, 7.392, 32.245], [6.273, 8.844, 32.219], [6.209, 10.45, 30.15]]}, "run_times": ["r²SCAN+rVV10 relaxation of a strained layer in VASP, 2 runs (4 to 32 atoms): 102 to 1,197 s each on 16 vCPUs (AMD EPYC).", "r²SCAN and HSE06 levels of a strained layer in VASP, 2 runs (4 to 32 atoms): 133 to 3,295 s each on 16 vCPUs (AMD EPYC).", "r²SCAN levels of a strained layer, without and with spin–orbit coupling, in VASP, 2 runs (4 to 32 atoms): 49 to 912 s each on 16 vCPUs (AMD EPYC).", "r²SCAN relaxation of the superlattice in VASP, 2 runs (128 atoms): 3,700 to 4,668 s each on 60 vCPUs (AMD EPYC)."]}